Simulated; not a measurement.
{"formula": "TlSrBr3", "space_group": "P2_1/m", "property": "effective masses", "method": {"name": "r²SCAN+rVV10 without spin–orbit coupling or phonons, as the bare bands' conductivity masses, averaged over each edge's carriers at 300 K", "program": "The DFT code and BoltzTraP2 26.3.1", "known_error": "Without spin–orbit coupling, masses in compounds of Tl, Pb, Bi, Po or At can be far off, and in our tests on two lead chalcogenides were about four times the measured ones or more."}, "notes": ["A carrier's mass is the harmonic mean over directions.", "The distance to the next band is the least at one k-point, among the states within 0.1 eV of the edge.", "Spin–orbit coupling on its heavy atoms can change the masses markedly.", "Values are capped at 50 mₑ. A heavier mass is only rough, and the interpolation's noise can make it far too light.", "Coordinates of k are in the reciprocal axes of the conventional cell.", "The remaining notes are on the crystal's structure and ground state.", "Without spin–orbit coupling, the gap in r²SCAN+rVV10 of a halide of Tl or Pb is typically about 10% too narrow.", "With spin–orbit coupling a gap in r²SCAN+rVV10 is usually too narrow, so it needn't be nearer the real one than the gap without."], "caution": "The crystal's structure or ground state is in some doubt; see the notes after the results.", "structure": {"cell": {"a": 9.145, "b": 4.493, "c": 8.845, "beta": 93.61}, "sites": [["Tl", "2e", 0.2106, 0.25, 0.3822], ["Sr", "2e", 0.3326, 0.25, 0.8424], ["Br", "2e", 0.0324, 0.25, 0.6975], ["Br", "2e", 0.6069, 0.25, 0.3716], ["Br", "2e", 0.6697, 0.25, 0.9189]], "relaxed_in": "r²SCAN+rVV10", "starting_structure": "a calculated one from the Alexandria database"}, "values": {"electron_mass_mₑ": 0.6, "electron_masses_by_direction_mₑ": {"along b": 0.48, "at 19° from c": 0.51, "at 19° from the normal to the bc plane": 1.1}, "electron_density_of_states_mass_mₑ": 0.62, "effective_density_of_conduction_states_at_300_K_per_cm3": 1.2e+19, "conduction_bottom_at": "zone-boundary point k = (0, 0, 0.5)", "distance_to_the_next_conduction_band_eV": 0.66, "hole_mass_mₑ": 2.1, "hole_masses_by_direction_mₑ": {"along a": 1.0, "along b": 2.2, "normal to the ab plane": "over 50"}, "hole_density_of_states_mass_mₑ": 4.9, "effective_density_of_valence_states_at_300_K_per_cm3": 2.7e+20, "valence_top_at": "near k = (0, 0.28, 0.4)", "distance_to_the_next_valence_band_eV": 0.03}, "ground_state": {"method": "r²SCAN+rVV10", "program": "dft", "energy_above_hull_meV_per_atom": 64, "magnetic_order": "none"}, "notes_on_the_results": {"notes": ["Holes, whose edge lies at a point near k = (0, 0.28, 0.4): 1.02 mₑ along a, 2.16 along b and 77 normal to the ab plane, with a harmonic mean of 2.06. Their density-of-states mass, with all bands and valleys, is 4.88 mₑ. At the edge's own wavevector, the next band lies 0.36 eV lower. Among the states within 0.1 eV of the edge, that vertical distance falls to about 0.03 eV.", "The remaining notes are on the crystal's structure and ground state.", "Another structure of this formula, one built by analogy with a form of TlCaBr₃, in space group Cmcm, lies 33 meV per atom below the crystal."]}, "run_times": {"this_property": ["r²SCAN+rVV10 single point with band energies, 5 runs (10 atoms, 24 k-points): from 10 s (bands at 277 k-points) to 36 s (bands at 320 k-points) on 16 vCPUs (Intel Xeon), summing to 92 s.", "r²SCAN+rVV10 single point with band energies (10 atoms, 24 k-points, bands at 1 k-point): 14 s on 4 vCPUs (Intel Xeon).", "BoltzTraP2, band interpolation and Boltzmann transport (10 atoms, 3 bands, 551 irreducible k-points): 4 s on 4 vCPUs (AMD EPYC).", "Together these used 26 vCPU-minutes."]}}